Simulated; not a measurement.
{"formula": "Bi2MgO4", "space_group": "C2/m", "property": "electric field gradients and quadrupole couplings", "method": {"name": "r²SCAN", "program": "dft", "known_error": "In our tests on 74 crystals, 83 quadrupole couplings of various elements lay typically 10% from the measured ones, and within 25% four times in five, though small ones can be far off."}, "notes": ["The gradients are for atoms at rest. Vzz is the tensor's principal value of largest size. A coupling is the size of eQVzz/h, for the isotope's tabulated quadrupole moment Q (Stone, IAEA, INDC(NDS)-0833, 2021, and for Bi arXiv:2503.19488). A site's number counts its element's sites in the structure's order. The gradients are calculated with harder PAW data than usual, which can change the gradients at elements other than Bi by about a tenth.", "Spin–orbit coupling is left out, which can move the gradients at and beside Bi. In our tests it moved some heavy elements' by next to nothing, and Bi's in Bi₂Se₃ by over half."], "caution": "The crystal's structure or ground state is in some doubt; see the notes after the results.", "values": {"sites": {"Bi": {"Vzz_1e21_V_per_m2": -60.5, "asymmetry": 0.37, "Vzz_axis": "at 26° to its shortest bond (to O)", "isotope": "209Bi", "quadrupole_coupling_size_MHz": 618, "highest_NQR_line_MHz": 102}, "Mg": {"Vzz_1e21_V_per_m2": -2.12, "asymmetry": 0.76, "isotope": "25Mg", "quadrupole_coupling_size_MHz": 10.2, "highest_NQR_line_MHz": 2.81}, "O1": {"Vzz_1e21_V_per_m2": -5.77, "asymmetry": 0.39, "isotope": "17O", "quadrupole_coupling_size_MHz": 3.57, "highest_NQR_line_MHz": 1.04}, "O2": {"Vzz_1e21_V_per_m2": 5.13, "asymmetry": 0.18, "isotope": "17O", "quadrupole_coupling_size_MHz": 3.17, "highest_NQR_line_MHz": 0.946}}}, "structure": {"cell": {"a": 10.306, "b": 3.365, "c": 6.701, "beta": 115.17}, "sites": [["Bi", "4i", 0.2051, 0, 0.2265], ["Mg", "2c", 0, 0, 0.5], ["O", "4i", 0.1679, 0, 0.8056], ["O", "4i", 0.3779, 0, 0.5502]], "relaxed_in": "r²SCAN", "starting_structure": "a calculated one from the Materials Project"}, "ground_state": {"method": "r²SCAN", "program": "dft", "energy_above_hull_meV_per_atom": 49, "magnetic_order": "none"}, "notes_on_the_results": {"notes": ["By Löwdin's projections, Bi's p orbital along the axis of Vzz holds 0.73 electrons, and the two across it 0.55 each on average. These counts move charge from anions to cations, so they compare only between sites with like neighbours, and to about 0.03 electron. In our tests an imbalance of under 0.2 electron followed the gradient poorly.", "The remaining notes are on the crystal's structure and ground state.", "The crystal's relaxation began in space group C2/m with 14 atoms in the primitive cell, and ended within 0.03 Å of a smaller cell in that group.", "Another structure of this formula, one built by analogy with a form of MgSb₂O₄, in space group P4_2/mbc, lies 39 meV per atom below the crystal.", "Without spin–orbit coupling, a wide gap in r²SCAN of an oxide of Bi is typically within about 10% of the measured edge of absorption."]}, "run_times": {"this_property": ["r²SCAN single point with electric field gradients (7 atoms, 450 k-points, 800 eV cutoff): 18 s on 4 vCPUs (AMD EPYC).", "r²SCAN single point (7 atoms, 450 k-points): 10 s on 4 vCPUs (AMD EPYC).", "Together these used 1.9 vCPU-minutes."]}}